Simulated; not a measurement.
{"formula": "C10H13BrO2", "space_group": "P2_1", "property": "orbital make-up of the electronic states", "method": {"name": "r²SCAN+rVV10, with Löwdin's projections of the states", "program": "our DFT code", "known_error": "In our tests on 61 crystals, our DFT code and VASP agreed within 0.05 eV on a centre and 1 point on a share nine times in ten, but another choice of orbitals often changes a share by 10 to 60% of itself, and typically moves a centre by 0.1 eV, or by 0.3 for an early metal's d and 0.7 for a metal's p."}, "notes": ["Our DFT code projects the states on free atoms' orbitals, made orthogonal by Löwdin's method, and our own script averages over energy, so counts and shares are approximate.", "A shell's centre is the mean energy of the middle 80% of its filled states, over all its element's atoms, and its marks are the means around their 10% and 90% points. Its count includes its share of the bonds, so a formally empty shell has one too.", "Energies are from the valence-band top, and states are counted down to −12 eV. A shell may have gaps between its marks, so its centre is a mean and needn't be a level. Weight in a distant band can pull a mark far out, and the centre too.", "The shares of the highest filled and the lowest empty state are means over any states that are degenerate with them. Those within 0.3 eV can differ, since a flatter band nearby can outweigh that state.", "The rest of the states lies in shells that aren't named, such as most elements' outer s, or in no orbital, as between the atoms.", "These states are calculated without spin–orbit coupling, which would split Br 4p.", "The remaining notes are on the crystal's structure and ground state.", "In a crystal of molecules, the gap in r²SCAN+rVV10 was typically 35 to 45% narrower than by G₀W₀ in our tests."], "caution": "Some of these results are doubtful; see the notes after them.", "values": {"filled_shells": {"C 2p": {"electrons_per_atom": 2.8, "centre_eV": -4.74, "lower_mark_eV": -9.0, "upper_mark_eV": -1.7}, "H 1s": {"electrons_per_atom": 0.7, "centre_eV": -5.27, "lower_mark_eV": -10.3, "upper_mark_eV": -2.0}, "O 2p": {"electrons_per_atom": 4.5, "centre_eV": -3.21, "lower_mark_eV": -7.3, "upper_mark_eV": -0.2}, "Br 4p": {"electrons_per_atom": 5.1, "centre_eV": -1.75, "lower_mark_eV": -4.6, "upper_mark_eV": -0.8}}, "shares_within_0.3_eV_of_the_valence_band_top_percent": {"O 2p": 61, "C 2p": 24, "H 1s": 8, "Br 4p": 4, "the rest": 2}, "shares_within_0.3_eV_of_the_conduction_band_bottom_percent": {"C 2p": 72, "O 2p": 20, "H 1s": 5, "the rest": 3}, "shares_of_the_highest_filled_state_percent": {"O 2p": 62, "C 2p": 25, "H 1s": 8, "Br 4p": 3, "the rest": 2}, "shares_of_the_lowest_empty_state_percent": {"C 2p": 71, "O 2p": 19, "H 1s": 5, "Br 4p": 1, "the rest": 4}}, "structure": {"cell": {"a": 6.093, "b": 7.864, "c": 9.771, "beta": 92.62}, "sites": [["C", "2a", -0.002, 0, 0.2853], ["C", "2a", 0.0226, 0.3175, 0.3366], ["C", "2a", 0.0741, 0.0523, 0.0597], ["C", "2a", 0.1201, 0.5031, 0.8567], ["C", "2a", 0.1394, 0.1647, 0.28], ["C", "2a", 0.1308, 0.8347, 0.2948], ["C", "2a", 0.2401, 0.91, 0.0616], ["C", "2a", 0.2615, 0.8073, 0.1719], ["C", "2a", 0.3745, 0.1527, 0.3397], ["C", "2a", 0.3913, 0.8922, 0.9521], ["H", "2a", 0.0147, 0.3084, 0.4475], ["H", "2a", 0.0336, 0.0942, 0.9553], ["H", "2a", 0.0182, 0.7268, 0.3067], ["H", "2a", 0.1136, 0.5075, 0.6305], ["H", "2a", 0.1123, 0.4331, 0.3121], ["H", "2a", 0.1437, 0.828, 0.708], ["H", "2a", 0.1925, 0.3805, 0.8857], ["H", "2a", 0.2467, 0.6012, 0.8652], ["H", "2a", 0.2414, 0.8302, 0.3863], ["H", "2a", 0.3811, 0.7044, 0.1737], ["H", "2a", 0.4595, 0.2727, 0.3248], ["H", "2a", 0.4652, 0.0481, 0.2966], ["H", "2a", 0.508, 0.7846, 0.9622], ["O", "2a", 0.1649, 0.1964, 0.1338], ["O", "2a", 0.3984, -0.0106, 0.8544], ["Br", "2a", 0.3894, 0.1127, 0.539]], "relaxed_in": "r²SCAN+rVV10", "starting_structure": "a measured one from the Crystallography Open Database"}, "ground_state": {"method": "r²SCAN+rVV10", "program": "our DFT code", "energy_above_hull_meV_per_atom": 193, "magnetic_order": "none"}, "notes_on_the_results": {"notes": ["What a shell has below the lowest energy that is counted, as in the 2s bands of N, O and F, is left out, so its count can be short. That limit may run through a band here, so the marks and centres of H 1s may depend on it.", "The remaining notes are on the crystal's structure and ground state.", "Its volume ends 8% smaller than in the measured structure from which it began. The calculation leaves out thermal and zero-point expansion."]}, "run_times": {"this_property": ["Our DFT code, r²SCAN+rVV10 single point with density of states (52 atoms, 48 k-points, 378-point k-mesh for the density of states): 1.9 min on 16 vCPUs (AMD EPYC)."]}}